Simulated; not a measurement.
{"material": "amorphous Ge₅₄Si₂₆Ti₂₀ oxide", "family": "optical oxide films and glasses", "design": {"base": "Ge", "second": "Ti", "second_percent": 20, "third": "Si", "third_percent": 26, "fourth": null, "fourth_percent": 0}, "nominal_atomic_percent": {"Ge": 18.0, "O": 66.67, "Si": 8.67, "Ti": 6.67}, "method": "One cell of this glass, which learned potentials quenched from the melt and DFT then relaxed. One cell's values scatter about the glass's. Springs kept the hot anions from pairing. So fast a quench leaves more disorder than a real glass has, and the composition may really crystallise or unmix. VASP then calculated the cells in r²SCAN+rVV10 at one k-point, without spin. A cell counts as relaxed if no force is over 0.15 eV/Å. A learned potential proposes how the ions follow a strain or a field, and directions in which it slides are pinned. That can leave one cell's modulus a fifth too high. The moduli are Voigt's averages, an upper bound. Neighbours are counted within 1.32 times the cation's usual distance to its three nearest anions, and their means are over the cations. The mean bond length averages each kind of bond's median. The formation energy is from the elements' crystals and molecules, whose runs had their own cutoff and k-meshes, with no correction. The electrons' responses are plain r²SCAN's. The spectrum is of independent electrons on a finer mesh, with the empty bands raised by HSE06's shift. Tauc's line is fitted where α is 30,000 to 200,000 per cm, and no gap is given where it ends well below the cells' lowest transitions. The index is at 633 nm, from ε∞ in a finite field, with that spectrum's dispersion.", "check_against_measurements": {"summary": "Against measurements on dense films and bulk glasses of oxides and oxynitrides, this method's mean error, and its root-mean-square error in a change, were: density 1% low and 5% (45 cases); Young's modulus 18% low and 21% (29 cases); index 1% high and 3% (34 cases); dielectric constant κ 3% low and 37% (76 cases); Tauc gap 13% low and 23% (31 cases, and 1 with no value). Over amorphous materials of all sorts, they were 1% high and 2% for 50 bond lengths, and 1% high and 13% for 53 coordination numbers. No formation energy or thermal conductivity was compared.", "properties": {"density": {"bar": "met", "least_change_taken_as_resolved": "12%"}, "Young's modulus": {"bar": "missed, with an error in a change of 21% (23% among films), against a bar of 11% and 64% for predicting no change", "least_change_taken_as_resolved": "26%"}, "refractive index": {"bar": "missed, with an error in a change of 4.1% among films, against a bar of 3.5% and 19% for predicting no change", "least_change_taken_as_resolved": "7%"}, "dielectric constant κ": {"bar": "missed, with an error in a change of 37% (45% among films), against a bar of 15% and 90% for predicting no change", "least_change_taken_as_resolved": "57%"}, "Tauc gap": {"bar": "missed, with an error in a change of 23%, against a bar of 9% and 39% for predicting no change", "least_change_taken_as_resolved": "26%"}, "mean bond length": {"bar": "missed, with an error in a change of 2.7% among films, against a bar of 2% and 22% for predicting no change", "least_change_taken_as_resolved": "4%"}, "mean coordination number": {"bar": "missed, with an error in a change of 13% (15% among films), against a bar of 10% and 69% for predicting no change", "least_change_taken_as_resolved": "17%"}}}, "atoms_in_the_cell": {"Ge": 18, "O": 66, "Si": 9, "Ti": 6}, "density_g_per_cm3": 3.297, "youngs_modulus_gpa": 59.188, "mean_coordination": 4.242, "mean_bond_length_angstrom": 1.744, "formation_energy_ev_per_atom": -2.314, "bulk_modulus_gpa": 33.505, "shear_modulus_gpa": 24.547, "failures": [], "structure_from_the_learned_potential": {"cubic_cell_side_angstrom": 11.444, "positions_angstrom": {"Ge": [[3.584, 10.037, 9.681], [3.624, 1.605, 5.284], [9.908, 2.713, 10.078], [7.905, 5.951, 2.478], [6.312, 5.485, 5.0], [10.958, 7.489, 9.624], [7.915, 2.857, 5.609], [5.147, 7.183, 7.37], [3.21, 1.066, 0.151], [1.756, 6.072, 2.553], [6.924, 10.038, 10.16], [6.34, 3.372, 1.744], [10.723, 4.207, 3.014], [2.163, 7.63, 11.331], [3.758, 5.492, 9.629], [11.399, 1.472, 7.854], [9.926, 10.136, 8.257], [2.672, 10.327, 6.425]], "O": [[6.687, 9.596, 5.099], [5.557, 2.006, 9.035], [10.233, 11.357, 4.241], [2.691, 4.606, 8.618], [10.447, 10.772, 9.852], [1.176, 2.358, 8.622], [2.717, 11.402, 10.345], [1.15, 0.751, 3.73], [3.393, 8.752, 10.839], [8.458, 7.231, 1.516], [11.306, 11.235, 7.372], [0.218, 5.381, 2.097], [3.643, 2.538, 10.807], [9.435, 7.177, 10.472], [9.024, 10.208, 6.698], [4.229, 0.837, 3.853], [7.666, 2.317, 2.091], [3.656, 7.043, 6.389], [6.085, 2.58, 0.167], [1.939, 1.451, 1.283], [2.91, 9.766, 8.066], [5.288, 10.354, 9.663], [8.29, 3.019, 10.633], [0.152, 4.243, 4.532], [11.112, 3.916, 10.21], [2.669, 10.625, 2.403], [9.83, 1.94, 8.488], [11.315, 1.978, 6.052], [8.101, 1.46, 4.633], [10.614, 8.516, 8.256], [5.141, 4.497, 10.051], [10.414, 2.507, 2.77], [9.51, 9.349, 0.516], [6.369, 0.119, 7.264], [7.252, 2.622, 7.185], [4.123, 10.001, 5.517], [6.667, 5.071, 1.604], [7.154, 8.572, 11.095], [9.358, 3.797, 5.787], [2.87, 4.726, 2.429], [0.233, 10.932, 1.401], [7.156, 6.573, 3.956], [3.065, 3.148, 4.641], [2.179, 6.649, 4.186], [4.93, 3.216, 2.74], [2.449, 0.675, 6.213], [2.802, 6.028, 10.995], [6.17, 5.899, 6.659], [6.782, 3.866, 4.691], [4.544, 0.472, 1.176], [4.705, 7.869, 4.176], [1.231, 9.925, 5.526], [4.824, 2.078, 6.442], [4.567, 6.888, 8.962], [9.132, 4.893, 3.053], [7.395, 0.085, 10.95], [8.944, 0.243, 1.66], [6.09, 8.592, 7.46], [9.986, 1.424, 11.33], [4.504, 5.366, 4.407], [5.191, 10.069, 2.998], [0.634, 8.24, 10.778], [0.412, 6.134, 9.082], [8.02, 9.891, 8.802], [2.056, 7.504, 1.639], [0.084, 4.357, 7.142]], "Si": [[5.982, 1.66, 7.506], [8.635, 8.06, 0.137], [5.134, 2.91, 10.3], [3.806, 4.032, 3.522], [5.228, 9.401, 4.476], [1.408, 0.212, 2.226], [10.961, 3.602, 5.875], [4.162, 11.236, 2.608], [3.645, 6.839, 4.797]], "Ti": [[8.054, 1.529, 0.345], [9.252, 1.141, 3.214], [7.218, 9.995, 6.86], [10.273, 10.947, 0.241], [0.259, 0.068, 5.201], [0.86, 4.355, 8.788]]}}, "structure_relaxed_by_dft": {"cubic_cell_side_angstrom": 11.35, "positions_angstrom": {"Ge": [[3.539, 9.963, 9.614], [3.574, 1.568, 5.248], [9.839, 2.709, 9.979], [7.817, 5.908, 2.482], [6.237, 5.425, 4.995], [10.878, 7.418, 9.538], [7.857, 2.808, 5.558], [5.101, 7.167, 7.343], [3.159, 1.112, 0.132], [1.682, 6.043, 2.553], [6.865, 9.936, 10.036], [6.259, 3.337, 1.783], [10.615, 4.14, 2.955], [2.135, 7.606, 11.282], [3.756, 5.497, 9.599], [0.027, 1.446, 7.789], [9.865, 10.064, 8.179], [2.658, 10.172, 6.366]], "O": [[6.672, 9.475, 5.015], [5.499, 1.993, 8.981], [10.162, 11.187, 4.16], [2.745, 4.582, 8.547], [10.402, 10.743, 9.747], [1.246, 2.335, 8.568], [2.669, 0.013, 10.213], [1.165, 0.762, 3.741], [3.376, 8.74, 10.839], [8.389, 7.18, 1.518], [11.293, 11.109, 7.305], [0.157, 5.352, 2.036], [3.591, 2.605, 10.727], [9.354, 7.057, 10.37], [8.99, 10.187, 6.602], [4.222, 0.81, 3.83], [7.604, 2.287, 2.091], [3.605, 7.046, 6.361], [6.03, 2.562, 0.19], [1.896, 1.48, 1.282], [2.886, 9.604, 8.007], [5.237, 10.309, 9.558], [8.206, 3.015, 10.51], [0.18, 4.193, 4.449], [11.053, 3.909, 10.126], [2.645, 10.541, 2.365], [9.789, 1.915, 8.396], [11.254, 1.934, 5.986], [8.033, 1.384, 4.613], [10.53, 8.435, 8.164], [5.162, 4.521, 9.995], [10.34, 2.423, 2.735], [9.42, 9.264, 0.438], [6.31, 0.125, 7.183], [7.205, 2.623, 7.148], [4.125, 9.902, 5.465], [6.537, 5.047, 1.641], [7.06, 8.463, 10.972], [9.303, 3.748, 5.703], [2.794, 4.695, 2.416], [0.198, 10.852, 1.432], [7.112, 6.53, 3.982], [2.959, 3.097, 4.624], [2.099, 6.603, 4.197], [4.831, 3.159, 2.738], [2.432, 0.616, 6.205], [2.779, 5.995, 10.966], [6.081, 5.835, 6.657], [6.709, 3.809, 4.639], [4.505, 0.494, 1.13], [4.655, 7.774, 4.109], [1.23, 9.769, 5.434], [4.771, 2.092, 6.391], [4.509, 6.931, 8.944], [8.998, 4.762, 2.997], [7.364, 0.086, 10.805], [8.827, 0.205, 1.618], [6.091, 8.546, 7.42], [9.909, 1.455, 11.267], [4.422, 5.301, 4.41], [5.179, 9.972, 2.923], [0.617, 8.219, 10.693], [0.492, 6.104, 9.0], [7.996, 9.795, 8.702], [1.992, 7.501, 1.681], [0.132, 4.311, 7.07]], "Si": [[5.926, 1.664, 7.453], [8.546, 7.961, 0.11], [5.1, 2.93, 10.226], [3.709, 3.987, 3.515], [5.206, 9.297, 4.397], [1.388, 0.232, 2.226], [10.908, 3.558, 5.802], [4.143, 11.144, 2.558], [3.576, 6.786, 4.777]], "Ti": [[7.96, 1.534, 0.325], [9.171, 1.071, 3.175], [7.19, 9.936, 6.748], [10.177, 10.874, 0.231], [0.254, 0.007, 5.159], [0.916, 4.318, 8.713]]}}, "run_times": ["melt and quench on the learned potential PET-MAD-S 1.6 (with VASP's single points, to correct its pressure), 6 runs (99 to 102 atoms): 3,785 to 10,207 s each on 4 vCPUs (AMD EPYC, Intel Xeon).", "r²SCAN+rVV10 relaxation in VASP, 6 runs (99 to 102 atoms): 848 to 2,842 s each on 16 vCPUs (AMD EPYC, Intel Xeon).", "r²SCAN response to a field in VASP, 4 runs (99 to 102 atoms): 1,240 to 4,559 s each on 16 vCPUs (AMD EPYC, Intel Xeon).", "r²SCAN response to a field in VASP (again, by damped steps, as the Born charges had missed their sum rule), 3 runs (99 to 102 atoms): 1,809 to 4,408 s each on 16 vCPUs (AMD EPYC, Intel Xeon).", "r²SCAN+rVV10 force constants in VASP, 4 runs (99 to 102 atoms): 1,253 to 2,084 s each on 16 vCPUs (AMD EPYC, Intel Xeon).", "r²SCAN+rVV10 elastic constants in VASP, 6 runs (99 to 102 atoms): 1,891 to 3,977 s each on 16 vCPUs (AMD EPYC, Intel Xeon).", "HSE06 levels in VASP, 4 runs (99 to 102 atoms): 318 to 375 s each on 16 vCPUs (AMD EPYC, Intel Xeon).", "r²SCAN optical spectrum in VASP, 4 runs (99 to 102 atoms): 772 to 1,516 s each on 16 vCPUs (AMD EPYC, Intel Xeon)."]}